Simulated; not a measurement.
{"formula": "BaS", "space_group": "Pm-3m", "property": "relaxed structure and formation energy", "method": {"name": "r²SCAN+rVV10", "program": "dft", "known_error": "On compounds with a large volume per atom in our tests, it missed measured formation enthalpies by 0.06 eV per atom and volumes by 1.7% on average. Its competing phases and elements may have used any of our builds. Put on one zero, their energies agreed within 0.13 meV per atom in nine of ten, but about one magnetic run in fifty ended in another state."}, "notes": ["The hull is built from a list of measured and predicted phases of these elements, in the same method. Most of those were relaxed by a learned potential and then loosely by DFT, which in a few left the potential's cell as it was.", "The formation energy is relative to bcc Ba and orthorhombic S₈.", "The gap in r²SCAN+rVV10 is typically 20 to 30% too narrow, by our tests."], "caution": "Some of these results are doubtful; see the notes after them.", "structure": {"cell": {"a": 3.811}, "sites": [["Ba", "1a", 0, 0, 0], ["S", "1b", 0.5, 0.5, 0.5]], "relaxed_in": "r²SCAN+rVV10", "before_relaxation": {"source": "a calculated one from the Materials Cloud three-dimensional crystals database, as copied in the data set Massive Atomic Diversity", "space_group": "Pm-3m", "cell": {"a": 3.782}, "sites": [["Ba", "1a", 0, 0, 0], ["S", "1b", 0.5, 0.5, 0.5]]}}, "values": {"formation_energy_eV_per_atom": -2.291, "energy_above_hull_meV_per_atom": 158, "cohesive_energy_eV_per_atom": 4.94, "band_gap_eV": 1.87, "gap_is_direct": false, "least_direct_gap_eV": 1.92, "density_g_per_cm3": 5.08, "volume_Å3_per_atom": 27.68, "magnetic_order": "none", "dimensions_of_bonding": 3, "is_polar": false, "nearest_neighbours_Å": {"Ba–S": 3.3}, "neighbours": {"Ba": "8 S at 3.30 Å [BaS₈ cube]", "S": "8 Ba at 3.30 Å"}, "shortest_distances_of_other_pairs_Å": {"Ba–Ba": 3.81}, "lowest_mixture_of_other_formulas": [{"formula": "Ba6S5", "space_group": "C2/m", "share_of_atoms": 0.688, "formation_energy_eV_per_atom": -2.197, "structure_is_from": "Alexandria"}, {"formula": "Ba2S3", "space_group": "I4_1md", "share_of_atoms": 0.312, "formation_energy_eV_per_atom": -1.958, "structure_is_from": "the Materials Project"}], "energy_above_that_mixture_meV_per_atom": -169}, "measured": ["Measured on BaS (Fm-3m): band gap 4.0 eV.", "Measured on BaS (phase not stated): band gap 3.81 eV (2 K, indirect, X-Γ).", "Measured on BaS (rock salt, Fm-3m): band gap 3.8 eV.", "Measured on BaS (Fm-3m): cohesive energy 918 kJ/mol (heats of formation).", "Measured on BaS (rock salt, Fm-3m): cohesive energy 214.6 kcal/mol.", "Measured on BaS (Fm-3m): cohesive energy 226 kcal/mol, or 4.9 eV per atom (298 K).", "Measured on BaS (phase not stated): density 4.25 g/cm³ (cubic).", "Measured on BaS (Fm-3m): density 4.25 g/cm³.", "Measured on BaS (cubic, Fm-3m): formation enthalpy -442 kJ/mol.", "Measured on BaS (NaCl type, Fm-3m): formation enthalpy -443.5 kJ/mol (298 K).", "Measured on BaS (NaCl type (B1), Fm-3m): formation enthalpy -440 kJ/mol (298 K).", "Measured on BaS (phase not stated): smallest direct gap 3.94 eV (2 K, at X).", "Measured on BaS (NaCl type, Fm-3m): smallest direct gap 3.94 eV (single crystal, 2 K, direct gap at X point).", "Measured on BaS (Fm-3m): volume 32.58 Å³/atom (diffraction)."], "notes_on_the_results": {"notes": ["A learned potential took the relaxation's first steps, and DFT finished it. Its relaxation looked for no distortion of lower symmetry, except any that an order of spins or orbitals brings. A separate calculation of its harmonic phonons, in the same method, gave an imaginary mode. That may mean that the crystal would distort at 0 K. These values are for the structure as given.", "Through its 8 S, Ba shares faces with 6 Ba, edges with 12 Ba, and corners with 8 Ba.", "The crystal lies 158 meV per atom above another structure of this formula, a measured one (COD 9008600) in space group Fm-3m. That structure has a formation energy of −2.448 eV per atom and 32.5 Å³ per atom, and is listed with 2 atoms in its primitive cell. On its own mesh of k-points, that structure's gap is 2.5 eV in r²SCAN+rVV10.", "No moments survive from a start with parallel spins.", "The band gap is indirect, from M to Γ. The least direct gap lies at Γ."]}, "run_times": {"relaxation_and_ground_state": ["r²SCAN+rVV10 single point, 2 runs (2 atoms): 4 s (256 k-points, spin-polarised) and 4 s (686 k-points) on 4 vCPUs (Intel Xeon 6975P-C).", "r²SCAN+rVV10 relaxation (2 atoms, 256 k-points, 4 steps): 2 s on 4 vCPUs (AMD EPYC 9R45).", "r²SCAN+rVV10 single point with band energies, 2 runs (2 atoms, 256 k-points): 3 s (bands at 20 k-points) and 5 s (bands at 72 k-points) on 4 vCPUs (Intel Xeon 6975P-C).", "Together these used 72 vCPU-seconds."]}}